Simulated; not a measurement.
{"property": "core-level binding energies and their shifts (XPS)", "surface": "amorphous HfO₂ with 6.7 OH per nm²", "species": "TaCl5 (tantalum pentachloride), adsorbed whole. Its Ta is bonded to 1 O of the surface; 1 of its Cl is bonded to 1 Hf of the surface. It accepts 1 hydrogen bond. Within the slab 1 Hf–O and 1 O–H bonds opened and 2 Hf–O and 1 O–H bonds formed.", "structure_from": "r²SCAN+rVV10 in our DFT code relaxed it, after a search with a learned potential. It's the lowest structure found in which the adsorbate stays whole, and its reactions, which may lead lower, weren't searched for. In that functional it lies at -2.47 eV from the clean slab and the free adsorbate.", "series": ["Core levels after adsorption of compounds of Ta on amorphous HfO₂ with 6.7 OH per nm², changing the ligands", "Core levels after adsorption of the compounds MCl5 on amorphous HfO₂ with 6.7 OH per nm², changing the central atom M", "Core levels after adsorption of TaCl5 on hydroxylated amorphous oxides, changing the oxide", "Core levels after adsorption of TaCl5 on hydroxylated HfO₂, changing its form and face"], "slab": "The slab was cut from a glass that the learned potential PET-MAD-S 1.6 quenched from the melt, and that r²SCAN+rVV10 relaxed to zero stress. Its lower part is held, and carries three split water molecules. That potential placed the water, and annealed the slab, and r²SCAN+rVV10 then chose among several forms. Here its cell has 63 O, 28 Hf, 14 H, Ta and 5 Cl in all, on 1.19 nm², which makes 0.84 of the added species per nm². This is one patch of 1.2 nm² of one glass, whose sites differ from each other and from other patches'.", "definition": "A binding energy is the energy that takes one electron out of that atom's core shell, with the other electrons relaxed and the nuclei held, as in the main line of an X-ray photoelectron spectrum (XPS). It counts from the clean face's vacuum level, with the substrate's own lines held where they are on the clean face, as spectra are aligned in practice. A measured spectrum counts from the sample's Fermi level, and so lies several eV lower, so it's the distances between the lines here, the substrate's included, that compare with one. A shift is this line less the other, so that a positive one is a higher binding energy. Its initial-state part is the change in the depth of the shell's Kohn–Sham level without a hole, and its final-state part is the rest, which is negative where the hole is better screened. Satellites, multiplets and vibrations are left out.", "method": "Plane-wave PAW DFT in VASP 6.6.1, in r²SCAN, HSE06 and PBEsol, all on that one structure, with a cutoff of 450 eV, real-space projectors, Gaussian smearing of 0.05 eV, the Γ point, and the Coulomb kernel cut off across the vacuum. The PAW files are O, Hf_sv_GW, H, Ta_pv and Cl_GW. Each energy is the difference of two self-consistent total energies, with and without the hole (ΔSCF). The hole is spherical and has no spin, and the rest of the core is frozen. The runs have no spin. The electron leaves the slab. Our own classical correction turns the thin slab, with a hole in every cell, into a thick solid with one hole. It treats the hole as a charge in a layered dielectric (after Komsa and Pasquarello, Phys. Rev. Lett. 110, 095505, 2013), whose permittivity is the slab's own answer to a field in r²SCAN. With a hole the bands' fillings are held, with few or no empty bands, so VASP's warnings of too few bands and of their order are expected. The energy is minimised until a step gains under 3 meV, or for at most 16 steps (twice, if those still gain over 30), in PBEsol from the ground state's orbitals, and then in each other functional from the last one's. That aims at the state which grows out of the ground state, though where the hole pulls an empty level down, electrons can drift into it. Charges are Bader's, from critic2, and count the hole's own. They're only a rough guide to a shift, since a hole makes its atom's basin swell, and the border between two atoms of one element moves easily. So a species' gain of Bader electrons overstates what the hole draws from the slab, most of all where its atom is bonded to the surface. A bond here is a distance within about 0.4 Å of the sum of two covalent radii.", "scale": "The calculation gives only differences, so each functional is made to match one measured line of each element, which no shift depends on: Ta 4f7/2 at 21.6 eV from the Fermi level in tantalum (as given by the X-Ray Data Booklet), with HSE06 made to match r²SCAN on TaCl5 gas instead; Cl 2p3/2 at 207.39 eV in HCl gas (as given by Beach, 1985); Hf 4f7/2 at 14.2 eV from the Fermi level in hafnium (as given by the X-Ray Data Booklet), with HSE06 made to match r²SCAN on HfCl4 gas instead; O 1s at 539.9 eV in H2O gas (as given by Ozaki et al., 2016). ", "known_errors": "Our lab check was on OH, water and small molecules on oxides, half of them on TiO₂. r²SCAN missed 14 measured shifts between two lines of one element in one sample by 0.30 eV on average, or 11% of their mean size (HSE06 by 0.31 eV and PBEsol by 0.29 eV), and by 1.1 at most, and had the right sign in 14 of the 14 of 0.2 eV or more. It missed 4 distances between lines of unlike elements by 0.34 eV on average, or 0.16% (HSE06 by 0.26 eV and PBEsol by 0.53 eV), and by 0.5 at most. That met our own marks. It had no case like this one, with such a species on this sort of substrate, so these values' errors may be larger. A transition metal's own line in a compound is less sure: r²SCAN missed 6 measured shifts of Ti, Cr, Fe and Co between gases by 0.45 eV on average, or 18% (HSE06 by 0.30 eV). The scale of Ta and Hf is set in a metallic crystal, and carries over to other materials less well. On such scales r²SCAN's binding energies of gases were off from measurements by -0.1 to +0.1 eV for Sn, -1.2 to -0.3 eV for Ti, -1.1 to -0.3 eV for Cr, +0.3 to +0.4 eV for Fe and +0.2 to +0.9 eV for Co (at most 0.3%), and no other element was tested. A distance between such a line and another element's has that error too, and shifts between like compounds should be surer. On the molecules by which we chose the PAW files, r²SCAN's shifts differed on average from those of all-electron PySCF, whose whole core relaxes, by 0.19 eV for Ta (6%; 3 molecules; 0.07 eV in the final-state part alone), 0.09 eV for Cl (3%; 7 molecules; 0.03 eV in the final-state part alone), 0.04 eV for Hf (2%; 3 molecules; 0.25 eV in the final-state part alone) and 0.03 eV for O (2%; 8 molecules; 0.05 eV in the final-state part alone). In tests on a few insulators and semiconductors, a line moved by 0.03 eV on average and 0.16 at most with the holes twice as far apart, at the same coverage (21 holes, in PBEsol); by 0.03 eV on average and 0.10 at most with a thicker slab (9 holes, in PBEsol); by 0.01 eV on average and 0.08 at most with a finer k-mesh (15 holes, in PBEsol); by 0.03 eV on average and 0.13 at most with a cutoff of 600 eV and exact projectors (9 holes, in r²SCAN). Between our thin slabs of one compound, the distance of the substrate's own lines from each other varies by up to about 0.4 eV (0.7 in SrTiO₃). No shift of a surface species from a free molecule was checked against measurements, and such a one also has the error of the face's vacuum level. The lines are for this coverage, and include the field of the species in the other cells. In three PBEsol tests outside metals, a quarter of the coverage moved a line by 0.14 to 0.37 eV, or 14 to 27% of the species' change to the vacuum level. A line also depends on its structure: bonds 0.02 Å shorter moved one molecule's Hf 4f by 0.22 eV.", "not_calculated": "The lines of 2 further sorts of atom in or beside the species.", "substrate": {"about": "Its own lines are of a hole on one atom near the clean slab's middle, which is only 6 Å under its outermost atoms, moved by their initial-state shifts to the mean of that element's atoms there.", "binding_energy_eV": {"Hf 4f7/2": {"r²SCAN": 20.53, "HSE06": 20.5, "PBEsol": 20.19}, "O 1s": {"r²SCAN": 534.35, "HSE06": 534.35, "PBEsol": 534.51}}, "standard_deviation_of_those_atoms'_levels_in_r²SCAN_eV": {"Hf": 0.2, "O": 0.3}, "electronic_permittivity_in_the_slab's_middle_in_r²SCAN": 4.4, "change_of_the_vacuum_level_from_the_clean_face's_in_r²SCAN_eV": 1.67}, "lines": [{"line": "Ta 4f7/2", "atom": "Ta1", "which_is": "Ta in TaCl5, bonded to 5 Cl, and to O of the surface", "atoms_like_it_with_itself": 1, "bond_lengths_ang": {"Cl": [2.31, 2.32, 2.33, 2.42, 2.59], "surface O": [1.89]}, "height_over_the_clean_face's_outermost_heavy_atom_ang": 1.8, "binding_energy_eV": {"r²SCAN": 31.18, "HSE06": 31.25, "PBEsol": 30.55}, "shifts": [{"from": "free TaCl5's Ta bonded to 5 Cl", "eV": {"r²SCAN": -2.67, "HSE06": -2.59, "PBEsol": -2.7}, "initial-state_part_in_r²SCAN_eV": -1.69, "final-state_part_in_r²SCAN_eV": -0.98}], "in_r²SCAN": {"bader_charge_without_and_with_the_hole_e": [2.62, 2.35], "species'_gain_of_bader_electrons_with_the_hole": 0.31, "correction_for_the_hole's_images_already_included_eV": 3.2}}, {"line": "Cl 2p3/2", "atom": "Cl2", "which_is": "Cl in TaCl5, bonded to Ta, and to Hf of the surface", "atoms_like_it_with_itself": 1, "bond_lengths_ang": {"Ta": [2.59], "surface Hf": [2.66]}, "height_over_the_clean_face's_outermost_heavy_atom_ang": 1.0, "binding_energy_eV": {"r²SCAN": 203.32, "HSE06": 203.38, "PBEsol": 203.31}, "shifts": [{"from": "free TaCl5's Cl bonded to Ta (the mean of 5 such atoms, at 205.97 eV in r²SCAN, which lie from 205.54 to 206.26)", "eV": {"r²SCAN": -2.65, "HSE06": -2.62, "PBEsol": -2.65}, "initial-state_part_in_r²SCAN_eV": -1.77, "final-state_part_in_r²SCAN_eV": -0.88}], "in_r²SCAN": {"bader_charge_without_and_with_the_hole_e": [-0.66, 0.03], "species'_gain_of_bader_electrons_with_the_hole": 0.15, "correction_for_the_hole's_images_already_included_eV": 3.1}}, {"line": "Cl 2p3/2", "atom": "Cl3", "which_is": "Cl in TaCl5, bonded to Ta", "atoms_like_it_with_itself": 3, "bond_lengths_ang": {"Ta": [2.42]}, "hydrogen_bonds": ["accepted from O, 2.19 Å from the H"], "height_over_the_clean_face's_outermost_heavy_atom_ang": 1.5, "binding_energy_eV": {"r²SCAN": 202.99, "HSE06": 203.04, "PBEsol": 202.99}, "shifts": [{"from": "free TaCl5's Cl bonded to Ta (the mean of 5 such atoms, at 205.97 eV in r²SCAN, which lie from 205.54 to 206.26)", "eV": {"r²SCAN": -2.98, "HSE06": -2.96, "PBEsol": -2.97}, "initial-state_part_in_r²SCAN_eV": -2.16, "final-state_part_in_r²SCAN_eV": -0.82}], "in_r²SCAN": {"bader_charge_without_and_with_the_hole_e": [-0.62, 0.06], "species'_gain_of_bader_electrons_with_the_hole": 0.13, "range_of_the_like_atoms'_initial-state_shifts_from_this_one_eV": [-0.1, 0.14], "correction_for_the_hole's_images_already_included_eV": 3.18}}, {"line": "Cl 2p3/2", "atom": "Cl4", "which_is": "Cl in TaCl5, bonded to Ta", "atoms_like_it_with_itself": 1, "bond_lengths_ang": {"Ta": [2.31]}, "height_over_the_clean_face's_outermost_heavy_atom_ang": 2.2, "binding_energy_eV": {"r²SCAN": 203.72, "HSE06": 203.79, "PBEsol": 203.68}, "shifts": [{"from": "free TaCl5's Cl bonded to Ta (the mean of 5 such atoms, at 205.97 eV in r²SCAN, which lie from 205.54 to 206.26)", "eV": {"r²SCAN": -2.25, "HSE06": -2.21, "PBEsol": -2.29}, "initial-state_part_in_r²SCAN_eV": -1.47, "final-state_part_in_r²SCAN_eV": -0.78}], "in_r²SCAN": {"bader_charge_without_and_with_the_hole_e": [-0.54, 0.1], "species'_gain_of_bader_electrons_with_the_hole": 0.14, "correction_for_the_hole's_images_already_included_eV": 3.24}}, {"line": "Hf 4f7/2", "atom": "Hf5", "which_is": "surface Hf bonded to 6 O, and to Cl of the species", "atoms_like_it_with_itself": 1, "bond_lengths_ang": {"O": [2.02, 2.09, 2.11, 2.15, 2.15, 2.27], "species Cl": [2.66]}, "height_over_the_clean_face's_outermost_heavy_atom_ang": -1.4, "binding_energy_eV": {"r²SCAN": 21.28, "HSE06": 21.31, "PBEsol": 20.85}, "shifts": [{"from": "the substrate's own line", "eV": {"r²SCAN": 0.75, "HSE06": 0.81, "PBEsol": 0.66}, "initial-state_part_in_r²SCAN_eV": 0.64, "final-state_part_in_r²SCAN_eV": 0.11}], "in_r²SCAN": {"bader_charge_without_and_with_the_hole_e": [2.65, 2.78], "correction_for_the_hole's_images_already_included_eV": 2.88}}, {"line": "O 1s", "atom": "O6", "which_is": "surface O bonded to Hf, and to Ta of the species", "atoms_like_it_with_itself": 1, "bond_lengths_ang": {"Hf": [2.09], "species Ta": [1.89]}, "hydrogen_bonds": ["accepted from O, 1.45 Å from the H"], "height_over_the_clean_face's_outermost_heavy_atom_ang": -0.1, "binding_energy_eV": {"r²SCAN": 535.02, "HSE06": 535.05, "PBEsol": 535.11}, "shifts": [{"from": "the substrate's own line", "eV": {"r²SCAN": 0.67, "HSE06": 0.7, "PBEsol": 0.6}, "initial-state_part_in_r²SCAN_eV": 0.6, "final-state_part_in_r²SCAN_eV": 0.07}], "in_r²SCAN": {"bader_charge_without_and_with_the_hole_e": [-1.19, -0.75], "correction_for_the_hole's_images_already_included_eV": 3.09}}, {"line": "O 1s", "atom": "O7", "which_is": "surface O bonded to 2 H and Hf", "atoms_like_it_with_itself": 1, "bond_lengths_ang": {"H": [0.96, 1.03], "Hf": [2.17]}, "hydrogen_bonds": ["donated to O, 1.45 Å from the H"], "height_over_the_clean_face's_outermost_heavy_atom_ang": -1.1, "binding_energy_eV": {"r²SCAN": 538.08, "HSE06": 538.1, "PBEsol": 537.95}, "shifts": [{"from": "the substrate's own line", "eV": {"r²SCAN": 3.73, "HSE06": 3.75, "PBEsol": 3.44}, "initial-state_part_in_r²SCAN_eV": 2.1, "final-state_part_in_r²SCAN_eV": 1.63}], "in_r²SCAN": {"bader_charge_without_and_with_the_hole_e": [-1.31, -0.86], "correction_for_the_hole's_images_already_included_eV": 2.9}}, {"line": "O 1s", "atom": "O8", "which_is": "surface O bonded to 3 Hf", "atoms_like_it_with_itself": 1, "bond_lengths_ang": {"Hf": [2.0, 2.07, 2.17]}, "height_over_the_clean_face's_outermost_heavy_atom_ang": -3.9, "binding_energy_eV": {"r²SCAN": 534.2, "HSE06": 534.2, "PBEsol": 534.35}, "shifts": [{"from": "the substrate's own line", "eV": {"r²SCAN": -0.15, "HSE06": -0.15, "PBEsol": -0.17}, "initial-state_part_in_r²SCAN_eV": -0.21, "final-state_part_in_r²SCAN_eV": 0.06}], "in_r²SCAN": {"bader_charge_without_and_with_the_hole_e": [-1.28, -0.78], "correction_for_the_hole's_images_already_included_eV": 2.62}}], "agreement_of_the_functionals": {"shifts_whose_sign_they_agree_on": 8, "shifts_whose_sign_they_disagree_on": 0, "their_mean_span": "0.10 eV, or 5% of the shifts' mean size"}, "clean_face's_top_atoms'_binding_energies_in_r²SCAN_eV": ["O bonded to H and 2 Hf, 2.6 Å deep: 535.39", "O bonded to H and 2 Hf, 1.3 Å deep: 536.52", "Hf bonded to 6 O, 3.3 Å deep: 20.79", "O bonded to H and Hf, 1.5 Å deep: 535.20", "Hf bonded to 7 O, 3.3 Å deep: 20.74", "O bonded to 3 Hf, 3.4 Å deep: 534.43", "O bonded to 4 Hf, 3.5 Å deep: 533.94", "O bonded to 4 Hf, 3.2 Å deep: 534.44"], "structure": {"about": "In Å, with z along the outward normal. The atoms with lines are numbered, and the rest of the species and the slab's nearest atoms follow.", "cell_ang": [[11.045, 0.0, 0.0], [-0.301, 10.819, 0.0], [0.0, 0.0, 27.0]], "atoms": ["Ta1 0.00 0.00 0.00", "Cl2 -1.96 -1.49 -0.79", "Cl3 -1.46 1.90 -0.33", "Cl4 1.78 1.41 0.42", "Hf5 -0.97 -1.11 -3.23", "O6 0.22 -0.06 -1.87", "O7 2.06 1.21 -2.95", "O8 -1.30 -3.33 -5.68", "Cl -0.94 -0.26 2.11", "Cl 1.30 -1.92 0.27", "H 2.74 1.48 -2.33", "H 1.31 0.72 -2.44", "Hf -0.41 -4.51 -4.34", "O -1.89 -0.90 -5.02", "Hf -3.24 -2.77 -5.23", "O 0.64 -0.44 -4.43", "O 0.24 -2.88 -3.06", "O -2.20 0.64 -3.07", "Hf -1.10 -2.14 -7.49", "Hf 2.37 0.55 -5.00", "H -2.19 1.18 -2.26", "O -2.23 -3.00 -3.33", "H -2.62 -3.19 -2.48", "H 0.48 -0.91 -5.32", "O -3.08 -2.00 -7.15", "O -0.86 -4.01 -8.24", "O 0.66 -1.71 -6.69", "O -0.68 -5.99 -5.74", "H 1.19 -2.75 -2.94", "O 1.33 -4.17 -5.31", "O -3.61 -4.87 -5.22", "O 2.73 2.63 -5.40", "O 4.39 0.76 -4.67", "H 1.07 -6.67 -3.01"]}, "run_times": ["the ground state of a slab in VASP, in PBEsol and then r²SCAN and then HSE06, with its answer to a field (111 atoms): 2,132 s on 16 vCPUs (AMD EPYC).", "a core hole of a slab in VASP, in PBEsol and then r²SCAN and then HSE06, 8 runs (111 atoms): 1,462 to 2,115 s each on 16 vCPUs (AMD EPYC, Intel Xeon)."]}